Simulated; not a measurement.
{"formula": "Pb2BiTaO6", "space_group": "R-3", "property": "band gap", "method": {"name": "HSE06, without phonons or spin–orbit coupling, but for the values that name the coupling", "program": "dft", "known_error": "In our tests on 25 oxides of early transition metals to which it gave 2 to 4 eV, HSE06 missed the measured gap, mostly an edge of absorption, by 0.4 eV on average, and was usually too wide."}, "notes": ["The change that spin–orbit coupling makes to the gap is from HSE06 made self-consistent with it.", "Coordinates of k are in the reciprocal axes of the conventional cell."], "values": {"band_gap_eV": 2.84, "gap_type": "indirect", "valence_top_at": "zone-boundary point k = (0.5, 0, 0.5)", "conduction_bottom_at": "zone-boundary point k = (0, 0, 1.5)", "least_direct_gap_eV": 2.9, "least_direct_gap_at": "zone-boundary point k = (0, 0, 1.5)", "band_gap_with_spin_orbit_eV": 2.56, "least_direct_gap_with_spin_orbit_eV": 2.61}, "structure": {"cell": {"a": 6.112, "c": 13.981}, "sites": [["Pb", "6c", 0, 0, 0.2673], ["Bi", "3a", 0, 0, 0], ["Ta", "3b", 0, 0, 0.5], ["O", "18f", 0.0476, 0.4404, 0.2526]], "relaxed_in": "r²SCAN", "starting_structure": "a calculated one from the Open Quantum Materials Database"}, "ground_state": {"method": "r²SCAN", "program": "dft", "energy_above_hull_meV_per_atom": 78, "band_gap_eV": 2.25, "band_gap_with_spin_orbit_eV": 1.97, "magnetic_order": "none"}, "run_times": {"this_property": ["HSE06 single point with band energies, 2 runs (10 atoms): 11 s (3×3×3 k-mesh, bands at 2 k-points) and 19 s (4×4×4 k-mesh, bands at 1 k-point) on 16 vCPUs (Intel Xeon).", "HSE06+SOC single point with band energies (10 atoms, 3×3×3 k-mesh, bands at 2 k-points): 85 s on 16 vCPUs (Intel Xeon).", "Together these used 31 vCPU-minutes."]}}